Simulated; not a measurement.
{"formula": "K2S2O7", "space_group": "C2/c", "property": "refractive index and optical absorption", "method": {"name": "r²SCAN by independent particles, moved to HSE06's gap, without excitons, local fields, phonons or spin–orbit coupling", "program": "dft", "known_error": "In our tests on 54 crystals with direct gaps over 1.2 eV, it missed the refractive index measured below the gap by 3% on average, while Abbe numbers were about a quarter too high, and absorption near the edge was often only half the measured."}, "notes": ["The onsets share the error of HSE06's gap. In our tests on 19 crystals other than halides to which it gave over 6 eV, HSE06 missed the measured gap, mostly an edge of absorption, by 0.65 eV on average, and was usually too narrow.", "The remaining notes are on the crystal's structure and ground state.", "The gap in r²SCAN is typically 20 to 30% too narrow, by our tests."], "values": {"refractive_index_at_long_wavelengths": 1.55, "electronic_permittivity": 2.4, "refractive_index_at_589_nm": 1.56, "birefringence_at_long_wavelengths": 0.005, "birefringence_at_589_nm": 0.005, "abbe_number": 82, "onset_of_direct_absorption_at_1_per_μm_eV": 8.54, "onset_above_band_gap_eV": 1.04, "onset_of_direct_absorption_at_10_per_μm_eV": 9.23, "direct_absorption_at_589_nm_per_μm": 0, "efficiency_of_an_ideal_solar_cell_0.5_μm_thick_by_direct_absorption_percent": 0.0}, "structure": {"cell": {"a": 12.313, "b": 7.302, "c": 7.287, "beta": 93.51}, "sites": [["K", "8f", 0.1469, 0.1479, 0.3567], ["S", "8f", 0.1026, 0.3188, 0.8608], ["O", "4e", 0, 0.5757, 0.25], ["O", "8f", 0.0568, 0.2108, 0.0045], ["O", "8f", 0.1525, 0.2056, 0.725], ["O", "8f", 0.1681, 0.473, 0.9238]], "relaxed_in": "r²SCAN", "starting_structure": "a calculated one from the Materials Project"}, "ground_state": {"method": "r²SCAN", "program": "dft", "energy_above_hull_meV_per_atom": 0, "magnetic_order": "none"}, "notes_on_the_results": {"notes": ["Every transition is moved up by 1.22 eV, which makes the least direct gap 7.54 eV, as in HSE06. The band gap in HSE06 is 7.50 eV, and without phonons nothing is absorbed between the two.", "The transition across r²SCAN's least direct gap, at Γ, is forbidden or nearly so: its Kane energy 2|p|²/m is under 0.01 eV. The first transition at that point whose mean Kane energy is 1 eV or more lies 1.72 eV higher.", "Direct absorption that is under 1 per μm, but can still matter in a thick piece, begins at the least direct gap of 7.54 eV.", "Some polarisation reaches 1 per μm at 8.47 eV, and at 8.60 eV all of them do, a spread of 0.13 eV. The first polarisation lies at 42° from a and the last at 34° from c, 78° apart.", "Up to 15 eV, the mean ε₂, smoothed, has peaks of 3.9 at 10.9 eV and 2.3 at 12.5 eV."]}, "run_times": {"this_property": ["HSE06 single point with band energies (22 atoms, 18 k-points, bands at 5 k-points): 25 s on 16 vCPUs (AMD EPYC).", "r²SCAN single point with independent-particle optics, 2 runs (22 atoms, 50 k-points): 21 s (1 k-point for the optics, 47 empty bands) and 7.4 min (74 empty bands) on 4 vCPUs (AMD EPYC).", "Together these used 38 vCPU-minutes."]}}